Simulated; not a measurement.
{"property": "capture of carriers at a defect's level", "host": "silicon", "formula": "Si", "space_group": "Fd-3m", "defect": "In on a site of Si next to Sn on a site of Si", "symbol": "In_Si–Sn_Si", "level": "(0/-1)", "series": ["Capture at the levels of In_Si–Sn_Si in silicon", "Capture at the (0/-1) level of In_Si in silicon, alone and with a neighbouring defect", "Capture at the (0/-1) level of Sn_Si in silicon, alone and with a neighbouring defect"], "method": "Every value is calculated by DFT, and not measured, in our plane-wave PAW DFT code. Each is under its method's name: the screened hybrid HSE06; DD-r²SCAN, which is r²SCAN with a share of 1/ε∞ = 0.089 of unscreened exact exchange; the middle-range hybrid HISS; or plain r²SCAN, whose gap is too narrow. The cell has 216 sites, on r²SCAN's lattice, with a shifted 2×2×2 k-mesh and smooth cutoffs centred on 300 eV (HSE06 and HISS) and 360 eV (DD-r²SCAN and r²SCAN). Each charge's start came from a search of many sites, shapes and spins in r²SCAN and HSE06, on an earlier build. HSE06 relaxed those starts. To find two states that a downhill path joins, one charge's structure is then given the other charge and relaxed. Each method relaxed both states at those spins, and followed each along the line through the minima, with closed shells kept unpolarised. Lower electronic states were searched for at both minima's structures, and not at the other points. The points take a looser SCF tolerance than the default, which moved a test's energy by under 0.2 meV. Where the carrier leaves its orbital on the defect, the difference of the two curves is extended as a straight line. Levels have Kumagai and Oba's correction (Phys. Rev. B 89, 195205), and count from that method's own band edges. Cross-sections follow Alkauskas, Yan and Van de Walle (Phys. Rev. B 90, 075202), on each method's anharmonic curves. All take HSE06's electron–phonon coupling with the bands within 26 meV of the edge, uncorrected for the cell's charge, and a point charge's Sommerfeld factor at HSE06's harmonic mean mass. That analysis is by our own code. There is no spin–orbit coupling, dispersion term, vibrational entropy or narrowing of the gap by vibrations.", "lab_check": {"result": "This kind missed most of the marks that were set before it was compared with measurements. Only its levels passed. The figures are HSE06's, mostly for Si, Ge and GaN, and no gate oxide or silicon nitride was checked.", "levels": "Passed in HSE06 and DD-r²SCAN, and missed in the other two. 55 of 57 were found, and missed by 0.13 eV on average (10% of the gap), and by up to 0.67. DD-r²SCAN's missed by 0.13, HISS's by 0.18 and r²SCAN's by 0.28. Differences within a host missed by 0.14 eV, which is 90% of their mean size, though those over 0.2 eV had the right sign in 93% of pairs. The only three in oxides (Ga₂O₃ and ZnO) were all about 0.4 eV too shallow (34 to 71% of their depth). HSE06's gaps of GaN and AlN are 8% too narrow, and the other hybrids' 5 to 16% too wide. Oxides' gaps may be further off.", "relaxation_energies": "Missed. 20 were too large by 0.17 eV on average (53% of the measured mean), as an offset and not a factor, and the other hybrids' were larger still. In GaN about 0.07 eV of that comes from how the measured ones are defined. Changes within a host were good to 28%, and those over 0.1 eV had the right sign in 96% of pairs. Ten phonon energies were 37% too low, largely as they leave out the ions beyond the cell.", "light": "Missed. All 16 energies were too low, by 0.45 eV on average (17%; DD-r²SCAN's missed by 12% and HISS's by 11%) and by up to 1.3 in ZnO, though changes over 0.2 eV within a host all had the right sign. Ten widths in GaN were within 11% on average, but their order was unreliable.", "cross_sections": "Missed badly. 30 of 44 got a value. The 16 that release under three times their relaxation energy were off by a median factor of 10, and by up to 10⁵. The other 14 were off by a median factor of about 6,000, and by up to 10¹⁰ or more, nearly all too low, as were all 7 at attractive centres.", "barriers": "Missed. The cross-sections' own had a value for only 11, which missed by 0.02 eV on average, or as much as their size. Of the 16 classical barriers on the curves, 8 were under 0.1 eV, and the rest were 0.12 to 2.3 eV. So a high barrier or a small cross-section here doesn't show that the real capture is slow."}, "known_error": "A random sample, of 69 levels of 25 defects, was repeated in HSE06 in a cell about twice as large, at one k-point. In gaps over 2 eV the levels moved by 0.3% of the gap on average, the relaxation energies by 1.5% of their mean and the barriers by 5% of theirs. In narrower gaps those were 1.3%, 7% and 27%, the last mostly in a few cases. Cross-sections typically moved under twofold, but at worst by over 10⁵ (in Ge). By the later, fuller set of those repeats, about one in nine distances between the minima, and one in seven Huang–Rhys factors, moved by 10% or more. Searching 26 crossings in all coordinates changed their barriers by about 20% of their mean, and lowered 5 by over 0.1 eV. In a small cell, VASP's HSE06 repeated 172 sums of the two relaxation energies to 0.3% of their mean in the wider gaps, and to 0.5% in the narrower. In one more it ended in another electronic state, and was 55% higher. A barrier that rests on an extended curve is rough. Searching 61 defects again, with three times the random moves, found a lower state at 7 of their 183 stable charges (4%).", "definitions": "Q is the mass-weighted distance along the straight line from the higher charge's minimum (x = 0) to the lower's (x = 1). A charge's relaxation energy is its energy at the other's structure above its own minimum. Its phonon energy is from the cell's curvature along Q about that minimum, and its Huang–Rhys factor counts the phonons in its relaxation. A barrier on the curves is the least classical energy at which the two states meet, with the carrier at its band's edge. Tunnelling or a crossing off the line can make a real activation energy far lower, and a repulsive centre's field adds to it. Marcus's is (released − λ)²/4λ, for the mean relaxation energy λ, where the two are within twofold. A capture is inverted if it releases more than the final charge's relaxation energy. Light's energies are vertical ones, between the level and that band's edge. They're given where they lie in the gap and both charges keep the carrier on the defect, and don't show that it glows. A width is at half height, for a Gaussian. It takes one vibration along the line for all those in the cell, and so is narrower than they would give wherever soft and stiff ones both take part. A cross-section is for direct capture by many phonons alone, into one final structure, and is the coefficient over √(3kT/m), with the density-of-states mass. It leaves out capture through excited or hydrogen-like states, other vibrations, Auger capture and light, so a real one can be far larger. The carrier is taken to be in its band, though many oxides trap holes by themselves. A host's atom between the sites, with an empty site beside it, has sometimes just swung aside by about 1 Å, with its bonds whole. A small v is a vacancy.", "notes_with_values_in_HSE06_unless_they_name_another_method": ["Some of these results are doubtful; see the notes after them."], "band_gap_eV": {"HSE06": 1.14, "DD-r²SCAN": 1.15, "HISS": 1.42, "r²SCAN": 0.77}, "level_above_valence_band_eV": {"HSE06": 0.37, "DD-r²SCAN": 0.37, "HISS": 0.49, "r²SCAN": 0.22}, "distance_between_the_minima_u½Å": {"HSE06": 1.52, "DD-r²SCAN": 1.42, "HISS": 1.6, "r²SCAN": 1.28}, "longest_move_of_an_atom_Å": {"HSE06": 0.08, "DD-r²SCAN": 0.07, "HISS": 0.08, "r²SCAN": 0.06}, "states": [{"charge": 0, "net_spin_μB": 1, "structure_in_HSE06": "One In lies on a 4-fold site of Si, with 3 Si at 2.50 Å and 1 Sn at 2.82 Å. One Sn lies on a 4-fold site of Si, with 3 Si at 2.52 Å and 1 In at 2.82 Å. Those two atoms are 2.82 Å apart.", "relaxation_energy_eV": {"HSE06": 0.13, "DD-r²SCAN": 0.12, "HISS": 0.16, "r²SCAN": 0.06}, "phonon_energy_meV": {"HSE06": 21, "DD-r²SCAN": 22, "HISS": 22, "r²SCAN": 22}, "Huang_Rhys_factor": {"HSE06": 6.1, "DD-r²SCAN": 5.5, "HISS": 7.1, "r²SCAN": 2.9}}, {"charge": -1, "net_spin_μB": 0, "structure_in_HSE06": "One In lies on a 4-fold site of Si, with 3 Si at 2.50 Å and 1 Sn at 2.67 Å. One Sn lies on a 4-fold site of Si, with 3 Si at 2.51 Å and 1 In at 2.67 Å. Those two atoms are 2.67 Å apart.", "relaxation_energy_eV": {"HSE06": 0.16, "DD-r²SCAN": 0.14, "HISS": 0.18, "r²SCAN": 0.11}, "phonon_energy_meV": {"HSE06": 25, "DD-r²SCAN": 25, "HISS": 26, "r²SCAN": 25}, "Huang_Rhys_factor": {"HSE06": 6.3, "DD-r²SCAN": 5.7, "HISS": 7.1, "r²SCAN": 4.6}}], "electron_capture": {"reaction": "In_Si–Sn_Si(0) + e⁻ → In_Si–Sn_Si(-1)", "centre": "neutral", "energy_released_eV": {"HSE06": 0.77, "DD-r²SCAN": 0.77, "HISS": 0.93, "r²SCAN": 0.55}, "barrier_rests_on_an_extended_curve_in": "HSE06, DD-r²SCAN, HISS and r²SCAN", "barrier_on_the_curves_eV": {"HSE06": 0.52, "DD-r²SCAN": 0.67, "HISS": 0.79, "r²SCAN": 0.35}, "Marcus's_barrier_eV": {"HSE06": 0.68, "DD-r²SCAN": 0.79, "HISS": 0.84, "r²SCAN": 0.62}, "emitted_light_eV": {"HSE06": 0.61, "DD-r²SCAN": 0.63, "HISS": 0.75, "r²SCAN": 0.44}, "its_width_at_0_K_eV": {"HSE06": 0.14, "DD-r²SCAN": 0.14, "HISS": 0.16, "r²SCAN": 0.13}, "absorbed_light_that_frees_the_carrier_eV": {"HSE06": 0.9, "DD-r²SCAN": 0.89, "HISS": 1.09, "r²SCAN": 0.62}, "doubts_on_the_cross_section": "In HSE06 the capture releases over three times its relaxation energy, where one vibration gives far too little, and other routes usually take over.", "direct_multiphonon_cross_section_at_300_K_cm²": {"HSE06": 1.9e-22, "DD-r²SCAN": 1.8e-23, "HISS": "under 1e-24", "r²SCAN": 2.8e-20}, "in_HSE06": {"coupling_eV_per_u½Å": 0.0033, "coupling_taken_at": "In_Si–Sn_Si(-1)", "Sommerfeld_factor_at_300_K": 1.0, "coefficient_at_300_K_cm³_per_s": 4e-15, "cross_section_cm²": {"150 K": "under 1e-24", "450 K": 8.1e-21}, "its_activation_energy_near_300_K_eV": 0.25}}, "hole_capture": {"reaction": "In_Si–Sn_Si(-1) + h⁺ → In_Si–Sn_Si(0)", "centre": "attractive", "energy_released_eV": {"HSE06": 0.37, "DD-r²SCAN": 0.37, "HISS": 0.49, "r²SCAN": 0.22}, "barrier_rests_on_an_extended_curve_in": "HSE06, DD-r²SCAN, HISS and r²SCAN", "barrier_on_the_curves_eV": {"HSE06": 0.15, "DD-r²SCAN": 0.18, "HISS": 0.23}, "Marcus's_barrier_eV": {"HSE06": 0.09, "DD-r²SCAN": 0.11, "HISS": 0.15, "r²SCAN": 0.05}, "emitted_light_eV": {"HSE06": 0.24, "DD-r²SCAN": 0.25, "HISS": 0.33, "r²SCAN": 0.16}, "its_width_at_0_K_eV": {"HSE06": 0.12, "DD-r²SCAN": 0.12, "HISS": 0.14, "r²SCAN": 0.07}, "absorbed_light_that_frees_the_carrier_eV": {"HSE06": 0.53, "DD-r²SCAN": 0.52, "HISS": 0.67, "r²SCAN": 0.33}, "doubts_on_the_cross_section": "An attractive centre often captures much faster through its hydrogen-like states.", "direct_multiphonon_cross_section_at_300_K_cm²": {"HSE06": 9.6e-15, "DD-r²SCAN": 4.5e-15, "HISS": 1.3e-15}, "its_range_among_the_hybrids_in_decades": 0.9, "in_HSE06": {"coupling_eV_per_u½Å": 0.034, "coupling_taken_at": "In_Si–Sn_Si(0)", "Sommerfeld_factor_at_300_K": 6.9, "coefficient_at_300_K_cm³_per_s": 1.5e-07, "cross_section_cm²": {"150 K": 4.1e-15, "450 K": 1.7e-14}, "its_activation_energy_near_300_K_eV": 0.04}}, "agreement_between_methods": {"the_level_lies": {"in the gap's lower half": "HSE06, DD-r²SCAN, HISS and r²SCAN"}, "the_lower_barrier_on_the_curves_is": {"the hole's": "HSE06, DD-r²SCAN, HISS and r²SCAN"}, "the_electron's_capture_is": {"inverted": "HSE06, DD-r²SCAN, HISS and r²SCAN"}, "the_hole's_capture_is": {"inverted": "HSE06, DD-r²SCAN, HISS and r²SCAN"}, "range_of_λ_among_the_hybrids_as_percent_of_its_mean": 27}, "atoms_in_HSE06": {"orbital_that_takes_the_carrier": "By Löwdin's projections at x = 0.5 and one k-point, which can make like atoms differ, it has 25% on Sn1 (mostly p) and 16% on In1 (mostly p), and 11% on the half of the atoms that is furthest from the defect.", "bonds_and_near_distances_that_change_most_Å_from_0_to_-1": ["In1–Sn1 2.816 → 2.674", "Si8–Si3 2.348 → 2.323", "Si2–Si7 2.348 → 2.323", "Si9–Si1 2.348 → 2.323", "Si10–Si6 2.350 → 2.326", "Si11–Si5 2.350 → 2.326"], "columns": "atom | place at x = 0, in Å from the defect's middle | move to x = 1, in Å | moments at x = 0 and 1, in μB", "nearest_atoms": ["In1 | 0.81 -0.81 -0.81 | -0.04 0.04 0.04 | 0.16 0.00", "Sn1 | -0.81 0.81 0.81 | 0.04 -0.05 -0.04 | 0.26 0.00", "Si1 | -0.87 -2.12 -2.12 | 0.05 -0.01 -0.01 | 0.03 0.00", "Si2 | 2.12 -2.12 0.87 | 0.01 -0.01 -0.05 | 0.03 0.00", "Si3 | 2.12 0.87 -2.12 | 0.01 -0.05 -0.01 | 0.03 0.00", "Si4 | 0.80 2.18 2.18 | -0.06 0.01 0.01 | 0.03 0.00", "Si5 | -2.18 -0.80 2.18 | -0.01 0.05 0.01 | 0.03 0.00", "Si6 | -2.18 2.18 -0.80 | -0.01 0.01 0.06 | 0.03 0.00", "Si7 | 3.40 -3.40 -0.63 | 0.02 -0.02 0.00 | 0.03 0.00", "Si8 | 3.40 -0.63 -3.40 | 0.02 0.00 -0.02 | 0.03 0.00", "Si9 | 0.62 -3.40 -3.40 | 0.00 -0.02 -0.02 | 0.03 0.00", "Si10 | -3.47 3.47 0.70 | -0.01 0.01 0.00 | 0.03 0.00", "Si11 | -3.47 0.70 3.47 | -0.01 0.00 0.01 | 0.03 0.00"]}, "curves_in_HSE06": {"columns": "x | Q in u½Å | the cell's energy in eV above its own minimum, of In_Si–Sn_Si(0) | of In_Si–Sn_Si(-1). Brackets mark a point that the curve leaves out, as one charge's electrons are changing their state there or before it, and a dash one that wasn't obtained.", "points": ["-5.01 | -7.64 | 2.553 | –", "-3.52 | -5.36 | 1.368 | (2.304)", "-2.22 | -3.39 | 0.582 | (1.344)", "-1.04 | -1.58 | 0.133 | 0.594", "0.00 | 0.00 | 0.000 | 0.155", "0.25 | 0.38 | 0.008 | 0.089", "0.50 | 0.76 | 0.032 | 0.040", "0.75 | 1.14 | 0.073 | 0.010", "1.00 | 1.52 | 0.131 | 0.000", "1.93 | 2.93 | (0.405) | 0.157", "2.78 | 4.24 | – | 0.632", "3.58 | 5.45 | – | 1.437", "4.34 | 6.61 | – | 2.646"]}, "host_crystal": {"primitive_cell_Å": ["0.0000 2.7221 -2.7221", "-2.7221 -2.7221 0.0000", "0.0000 2.7221 2.7221"], "supercell_matrix": [[-3, -6, -3], [-3, 0, 3], [-3, 0, -3]], "nearest_image_Å": 16.3, "means_over_directions_in_HSE06": {"optical_permittivity": 11.22, "static_permittivity": 11.2}, "masses_of_one_band_and_valley_in_HSE06": {"electron": {"density_of_states": 0.32, "harmonic_mean": 0.26}, "hole": {"density_of_states": 0.57, "harmonic_mean": 0.22}}}, "notes_on_the_results": {"notes_with_values_in_HSE06_unless_they_name_another_method": ["In the search for starts this pair at -1 lay above its separated parts at every Fermi level, so there it isn't bound, and would last only while they can't move."]}, "run_times": ["HSE06 relaxation and search for lower electronic states in our DFT code, 3 runs (216 atoms): 26 to 42 s each on one H100.", "HSE06 in our DFT code: both charges' relaxations, the points of both curves, and the searches for lower electronic states (216 atoms): 246 s on one H100.", "HSE06 relaxation of the perfect supercell, and band edges in the primitive cell, in our DFT code (216 atoms): 23 s on one H200.", "HSE06 electron–phonon couplings with the band edges in our DFT code (216 atoms): 231 s on one H100.", "DD-r²SCAN in our DFT code: both charges' relaxations, the points of both curves, and the searches for lower electronic states (216 atoms): 483 s on one H100.", "DD-r²SCAN relaxation of the perfect supercell, and band edges in the primitive cell, in our DFT code (216 atoms): 19 s on one H200.", "HISS in our DFT code: both charges' relaxations, the points of both curves, and the searches for lower electronic states (216 atoms): 321 s on one H100.", "HISS relaxation of the perfect supercell, and band edges in the primitive cell, in our DFT code (216 atoms): 29 s on one H100.", "r²SCAN in our DFT code: both charges' relaxations, the points of both curves, and the searches for lower electronic states (216 atoms): 2,576 s on 32 vCPUs (AMD EPYC 9755).", "r²SCAN relaxation of the perfect supercell, and band edges in the primitive cell, in our DFT code (216 atoms): 34 s on 32 vCPUs (AMD EPYC)."]}